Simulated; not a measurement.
{"series": "A molecule breaks one of a surface atom's bonds (the etchant: H₂O; the proton's relay: none; the surface: β-Si₃N₄(0001) with 6.0 NH₂ and 6.0 NH per nm²; the site: 1; the atom's end groups at first: (OH); the kind of bond: one to the solid; the earlier steps' gas: H₂O)", "what_changes": "the number of earlier steps on that atom, and where an atom has unlike bonds the one that breaks", "about": "These values are gathered from the members' own records, and the series may have further members that aren't given here. A pair of members is compared in the methods that have both. The methods disagree on it if two put it in opposite orders, each by more than any stated margin, and it's otherwise too close to tell if one is within that margin. Signs are counted likewise. A percentage is null where the mean size is within the margin. Agreement between methods doesn't show that they're right.", "quantities": [{"quantity": "the barrier from the lowest earlier minimum on the surface to the saddle, in eV", "methods_and_checks": ["Plane-wave PAW DFT on slabs in the DFT code, with no zero-point terms. A learned potential proposed the structures, r²SCAN+rVV10 converged them, and any other method is a single point on those. Where 17 saddles from the same search were set against experiments, mostly for small molecules on silicon and metals, r²SCAN+rVV10's energy from the gas was off by 0.38 eV on average (70% of their mean size), and too low in 16. Against seven measured activation energies of eliminations from silanes, halodisilanes and germanes in the gas, r²SCAN+rVV10 with zero-point terms was off by 0.18 eV on average (8%), and missed our mark on the changes between like reactions (0.28 eV off, or about 100% of their mean size). On those molecules ωB97M-V (7%) and CCSD(T) (5%) met our marks. The highest step of one atom's removal didn't predict the measured activation energies of eight whole etches of Si and SiO₂, and missed our mark. Three of those, all by halogens or their atoms, had a stage for which no path to a stable product was found, and the other five were off by 0.8 eV on average (about 80%). RPBE has no dispersion term, so can put a state that dispersion binds, as it does a large adsorbed molecule, far too high. The methods' agreement is therefore also counted without it. A value “on a cluster” is a hybrid's on the slab, corrected to the named method on a cluster that is cut from it, and so isn't independent of that hybrid's."], "members": [{"member": "1, (*N)₂Si(OH)₂, bond to *N (a back bond)", "note": "Its own record lists a doubt. The path's start lies 0.68 eV above the adsorbed complex. No path up to it was converged, so a higher saddle may lie there. In its product the site's dative bond has parted too. A proton is held on the way by the surface's own N, so the surface helps this path as a base or a relay would. ", "r²SCAN+rVV10": 1.02, "CCSD(T) on a cluster": 1.13, "HSE06-D3(BJ)": 1.17, "rev-vdW-DF2": 1.06, "RPBE": 1.23, "ωB97M-V": 1.09}, {"member": "2, (*N)Si(OH)₃, bond to *N (a back bond)", "note": "Its own record lists a doubt.", "r²SCAN+rVV10": 1.76, "CCSD(T) on a cluster": 1.88, "HSE06-D3(BJ)": 1.88, "rev-vdW-DF2": 1.75, "RPBE": 1.93, "ωB97M-V": 1.83}], "agreement": {"margin": 0.03, "all methods but CCSD(T) on a cluster and RPBE": {"on_each_member's_sign": {"agree": 2, "disagree": 0}, "on_each_pair's_order": {"agree": 1, "disagree": 0}}, "all methods": {"on_each_member's_sign": {"agree": 2, "disagree": 0}, "on_each_pair's_order": {"agree": 1, "disagree": 0}}, "HSE06-D3(BJ) against r²SCAN+rVV10": {"on_each_member's_sign": {"agree": 2, "disagree": 0}, "on_each_pair's_order": {"agree": 1, "disagree": 0}, "mean_difference": 0.135, "mean_absolute_difference_as_percent_of_the_mean_size": 9.7, "mean_absolute_difference_in_changes_between_members_as_percent_of_their_mean_size": 4.1}, "rev-vdW-DF2 against r²SCAN+rVV10": {"on_each_member's_sign": {"agree": 2, "disagree": 0}, "on_each_pair's_order": {"agree": 1, "disagree": 0}, "mean_difference": 0.015, "mean_absolute_difference_as_percent_of_the_mean_size": 1.8, "mean_absolute_difference_in_changes_between_members_as_percent_of_their_mean_size": 6.8}, "ωB97M-V against r²SCAN+rVV10": {"on_each_member's_sign": {"agree": 2, "disagree": 0}, "on_each_pair's_order": {"agree": 1, "disagree": 0}, "mean_difference": 0.07, "mean_absolute_difference_as_percent_of_the_mean_size": 5.0, "mean_absolute_difference_in_changes_between_members_as_percent_of_their_mean_size": 0.0}, "CCSD(T) on a cluster against r²SCAN+rVV10": {"on_each_member's_sign": {"agree": 2, "disagree": 0}, "on_each_pair's_order": {"agree": 1, "disagree": 0}, "mean_difference": 0.115, "mean_absolute_difference_as_percent_of_the_mean_size": 8.3, "mean_absolute_difference_in_changes_between_members_as_percent_of_their_mean_size": 1.4}, "RPBE against r²SCAN+rVV10": {"on_each_member's_sign": {"agree": 2, "disagree": 0}, "on_each_pair's_order": {"agree": 1, "disagree": 0}, "mean_difference": 0.19, "mean_absolute_difference_as_percent_of_the_mean_size": 13.7, "mean_absolute_difference_in_changes_between_members_as_percent_of_their_mean_size": 5.4}}}, {"quantity": "the largest rise on the whole way from the reactants to the products, any desorption included, in eV", "methods_and_checks": ["Plane-wave PAW DFT on slabs in the DFT code, with no zero-point terms. A learned potential proposed the structures, r²SCAN+rVV10 converged them, and any other method is a single point on those. Where 17 saddles from the same search were set against experiments, mostly for small molecules on silicon and metals, r²SCAN+rVV10's energy from the gas was off by 0.38 eV on average (70% of their mean size), and too low in 16. Against seven measured activation energies of eliminations from silanes, halodisilanes and germanes in the gas, r²SCAN+rVV10 with zero-point terms was off by 0.18 eV on average (8%), and missed our mark on the changes between like reactions (0.28 eV off, or about 100% of their mean size). On those molecules ωB97M-V (7%) and CCSD(T) (5%) met our marks. The highest step of one atom's removal didn't predict the measured activation energies of eight whole etches of Si and SiO₂, and missed our mark. Three of those, all by halogens or their atoms, had a stage for which no path to a stable product was found, and the other five were off by 0.8 eV on average (about 80%). RPBE has no dispersion term, so can put a state that dispersion binds, as it does a large adsorbed molecule, far too high. The methods' agreement is therefore also counted without it. A value “on a cluster” is a hybrid's on the slab, corrected to the named method on a cluster that is cut from it, and so isn't independent of that hybrid's."], "members": [{"member": "1, (*N)₂Si(OH)₂, bond to *N (a back bond)", "note": "Its own record lists a doubt. In its product the site's dative bond has parted too. A proton is held on the way by the surface's own N, so the surface helps this path as a base or a relay would. ", "r²SCAN+rVV10": 1.02, "CCSD(T) on a cluster": 1.13, "HSE06-D3(BJ)": 1.17, "rev-vdW-DF2": 1.06, "RPBE": 1.23, "ωB97M-V": 1.09}, {"member": "2, (*N)Si(OH)₃, bond to *N (a back bond)", "note": "Its own record lists a doubt.", "r²SCAN+rVV10": 1.76, "CCSD(T) on a cluster": 1.88, "HSE06-D3(BJ)": 1.88, "rev-vdW-DF2": 1.75, "RPBE": 1.93, "ωB97M-V": 1.83}], "agreement": {"margin": 0.03, "all methods but CCSD(T) on a cluster and RPBE": {"on_each_member's_sign": {"agree": 2, "disagree": 0}, "on_each_pair's_order": {"agree": 1, "disagree": 0}}, "all methods": {"on_each_member's_sign": {"agree": 2, "disagree": 0}, "on_each_pair's_order": {"agree": 1, "disagree": 0}}, "HSE06-D3(BJ) against r²SCAN+rVV10": {"on_each_member's_sign": {"agree": 2, "disagree": 0}, "on_each_pair's_order": {"agree": 1, "disagree": 0}, "mean_difference": 0.135, "mean_absolute_difference_as_percent_of_the_mean_size": 9.7, "mean_absolute_difference_in_changes_between_members_as_percent_of_their_mean_size": 4.1}, "rev-vdW-DF2 against r²SCAN+rVV10": {"on_each_member's_sign": {"agree": 2, "disagree": 0}, "on_each_pair's_order": {"agree": 1, "disagree": 0}, "mean_difference": 0.015, "mean_absolute_difference_as_percent_of_the_mean_size": 1.8, "mean_absolute_difference_in_changes_between_members_as_percent_of_their_mean_size": 6.8}, "ωB97M-V against r²SCAN+rVV10": {"on_each_member's_sign": {"agree": 2, "disagree": 0}, "on_each_pair's_order": {"agree": 1, "disagree": 0}, "mean_difference": 0.07, "mean_absolute_difference_as_percent_of_the_mean_size": 5.0, "mean_absolute_difference_in_changes_between_members_as_percent_of_their_mean_size": 0.0}, "CCSD(T) on a cluster against r²SCAN+rVV10": {"on_each_member's_sign": {"agree": 2, "disagree": 0}, "on_each_pair's_order": {"agree": 1, "disagree": 0}, "mean_difference": 0.115, "mean_absolute_difference_as_percent_of_the_mean_size": 8.3, "mean_absolute_difference_in_changes_between_members_as_percent_of_their_mean_size": 1.4}, "RPBE against r²SCAN+rVV10": {"on_each_member's_sign": {"agree": 2, "disagree": 0}, "on_each_pair's_order": {"agree": 1, "disagree": 0}, "mean_difference": 0.19, "mean_absolute_difference_as_percent_of_the_mean_size": 13.7, "mean_absolute_difference_in_changes_between_members_as_percent_of_their_mean_size": 5.4}}}, {"quantity": "the saddle's energy from the gas, in eV", "methods_and_checks": ["Plane-wave PAW DFT on slabs in the DFT code, with no zero-point terms. A learned potential proposed the structures, r²SCAN+rVV10 converged them, and any other method is a single point on those. Where 17 saddles from the same search were set against experiments, mostly for small molecules on silicon and metals, r²SCAN+rVV10's energy from the gas was off by 0.38 eV on average (70% of their mean size), and too low in 16. Against seven measured activation energies of eliminations from silanes, halodisilanes and germanes in the gas, r²SCAN+rVV10 with zero-point terms was off by 0.18 eV on average (8%), and missed our mark on the changes between like reactions (0.28 eV off, or about 100% of their mean size). On those molecules ωB97M-V (7%) and CCSD(T) (5%) met our marks. The highest step of one atom's removal didn't predict the measured activation energies of eight whole etches of Si and SiO₂, and missed our mark. Three of those, all by halogens or their atoms, had a stage for which no path to a stable product was found, and the other five were off by 0.8 eV on average (about 80%). RPBE has no dispersion term, so can put a state that dispersion binds, as it does a large adsorbed molecule, far too high. The methods' agreement is therefore also counted without it. A value “on a cluster” is a hybrid's on the slab, corrected to the named method on a cluster that is cut from it, and so isn't independent of that hybrid's."], "members": [{"member": "1, (*N)₂Si(OH)₂, bond to *N (a back bond)", "note": "Its own record lists a doubt. In its product the site's dative bond has parted too. A proton is held on the way by the surface's own N, so the surface helps this path as a base or a relay would. ", "r²SCAN+rVV10": 0.43, "CCSD(T) on a cluster": 0.59, "HSE06-D3(BJ)": 0.61, "rev-vdW-DF2": 0.51, "RPBE": 0.98, "ωB97M-V": 0.54}, {"member": "2, (*N)Si(OH)₃, bond to *N (a back bond)", "note": "Its own record lists a doubt.", "r²SCAN+rVV10": 1.11, "CCSD(T) on a cluster": 1.32, "HSE06-D3(BJ)": 1.29, "rev-vdW-DF2": 1.16, "RPBE": 1.66, "ωB97M-V": 1.26}], "agreement": {"margin": 0.03, "all methods but CCSD(T) on a cluster and RPBE": {"on_each_member's_sign": {"agree": 2, "disagree": 0}, "on_each_pair's_order": {"agree": 1, "disagree": 0}}, "all methods": {"on_each_member's_sign": {"agree": 2, "disagree": 0}, "on_each_pair's_order": {"agree": 1, "disagree": 0}}, "HSE06-D3(BJ) against r²SCAN+rVV10": {"on_each_member's_sign": {"agree": 2, "disagree": 0}, "on_each_pair's_order": {"agree": 1, "disagree": 0}, "mean_difference": 0.18, "mean_absolute_difference_as_percent_of_the_mean_size": 23.4, "mean_absolute_difference_in_changes_between_members_as_percent_of_their_mean_size": 0.0}, "rev-vdW-DF2 against r²SCAN+rVV10": {"on_each_member's_sign": {"agree": 2, "disagree": 0}, "on_each_pair's_order": {"agree": 1, "disagree": 0}, "mean_difference": 0.065, "mean_absolute_difference_as_percent_of_the_mean_size": 8.4, "mean_absolute_difference_in_changes_between_members_as_percent_of_their_mean_size": 4.4}, "ωB97M-V against r²SCAN+rVV10": {"on_each_member's_sign": {"agree": 2, "disagree": 0}, "on_each_pair's_order": {"agree": 1, "disagree": 0}, "mean_difference": 0.13, "mean_absolute_difference_as_percent_of_the_mean_size": 16.9, "mean_absolute_difference_in_changes_between_members_as_percent_of_their_mean_size": 5.9}, "CCSD(T) on a cluster against r²SCAN+rVV10": {"on_each_member's_sign": {"agree": 2, "disagree": 0}, "on_each_pair's_order": {"agree": 1, "disagree": 0}, "mean_difference": 0.185, "mean_absolute_difference_as_percent_of_the_mean_size": 24.0, "mean_absolute_difference_in_changes_between_members_as_percent_of_their_mean_size": 7.4}, "RPBE against r²SCAN+rVV10": {"on_each_member's_sign": {"agree": 2, "disagree": 0}, "on_each_pair's_order": {"agree": 1, "disagree": 0}, "mean_difference": 0.55, "mean_absolute_difference_as_percent_of_the_mean_size": 71.4, "mean_absolute_difference_in_changes_between_members_as_percent_of_their_mean_size": 0.0}}}, {"quantity": "the adsorption energy, in eV", "methods_and_checks": ["Plane-wave PAW DFT on slabs in the DFT code, with no zero-point terms. A learned potential proposed the structures, r²SCAN+rVV10 converged them, and any other method is a single point on those. Where 17 saddles from the same search were set against experiments, mostly for small molecules on silicon and metals, r²SCAN+rVV10's energy from the gas was off by 0.38 eV on average (70% of their mean size), and too low in 16. Against seven measured activation energies of eliminations from silanes, halodisilanes and germanes in the gas, r²SCAN+rVV10 with zero-point terms was off by 0.18 eV on average (8%), and missed our mark on the changes between like reactions (0.28 eV off, or about 100% of their mean size). On those molecules ωB97M-V (7%) and CCSD(T) (5%) met our marks. The highest step of one atom's removal didn't predict the measured activation energies of eight whole etches of Si and SiO₂, and missed our mark. Three of those, all by halogens or their atoms, had a stage for which no path to a stable product was found, and the other five were off by 0.8 eV on average (about 80%). RPBE has no dispersion term, so can put a state that dispersion binds, as it does a large adsorbed molecule, far too high. The methods' agreement is therefore also counted without it. A value “on a cluster” is a hybrid's on the slab, corrected to the named method on a cluster that is cut from it, and so isn't independent of that hybrid's."], "members": [{"member": "1, (*N)₂Si(OH)₂, bond to *N (a back bond)", "note": "Its own record lists a doubt. In its product the site's dative bond has parted too.", "r²SCAN+rVV10": -0.59, "CCSD(T) on a cluster": -0.55, "HSE06-D3(BJ)": -0.56, "rev-vdW-DF2": -0.55, "RPBE": -0.25, "ωB97M-V": -0.55}, {"member": "2, (*N)Si(OH)₃, bond to *N (a back bond)", "note": "Its own record lists a doubt.", "r²SCAN+rVV10": -0.65, "CCSD(T) on a cluster": -0.56, "HSE06-D3(BJ)": -0.59, "rev-vdW-DF2": -0.59, "RPBE": -0.27, "ωB97M-V": -0.57}], "agreement": {"margin": 0.03, "all methods but CCSD(T) on a cluster and RPBE": {"on_each_member's_sign": {"agree": 2, "disagree": 0}, "on_each_pair's_order": {"agree": 0, "disagree": 0, "too_close_to_tell": 1}}, "all methods": {"on_each_member's_sign": {"agree": 2, "disagree": 0}, "on_each_pair's_order": {"agree": 0, "disagree": 0, "too_close_to_tell": 1}}, "HSE06-D3(BJ) against r²SCAN+rVV10": {"on_each_member's_sign": {"agree": 2, "disagree": 0}, "on_each_pair's_order": {"agree": 0, "disagree": 0, "too_close_to_tell": 1}, "mean_difference": 0.045, "mean_absolute_difference_as_percent_of_the_mean_size": 7.3, "mean_absolute_difference_in_changes_between_members_as_percent_of_their_mean_size": 50.0}, "rev-vdW-DF2 against r²SCAN+rVV10": {"on_each_member's_sign": {"agree": 2, "disagree": 0}, "on_each_pair's_order": {"agree": 1, "disagree": 0}, "mean_difference": 0.05, "mean_absolute_difference_as_percent_of_the_mean_size": 8.1, "mean_absolute_difference_in_changes_between_members_as_percent_of_their_mean_size": 33.3}, "ωB97M-V against r²SCAN+rVV10": {"on_each_member's_sign": {"agree": 2, "disagree": 0}, "on_each_pair's_order": {"agree": 0, "disagree": 0, "too_close_to_tell": 1}, "mean_difference": 0.06, "mean_absolute_difference_as_percent_of_the_mean_size": 9.7, "mean_absolute_difference_in_changes_between_members_as_percent_of_their_mean_size": 66.7}, "CCSD(T) on a cluster against r²SCAN+rVV10": {"on_each_member's_sign": {"agree": 2, "disagree": 0}, "on_each_pair's_order": {"agree": 0, "disagree": 0, "too_close_to_tell": 1}, "mean_difference": 0.065, "mean_absolute_difference_as_percent_of_the_mean_size": 10.5, "mean_absolute_difference_in_changes_between_members_as_percent_of_their_mean_size": 83.3}, "RPBE against r²SCAN+rVV10": {"on_each_member's_sign": {"agree": 2, "disagree": 0}, "on_each_pair's_order": {"agree": 0, "disagree": 0, "too_close_to_tell": 1}, "mean_difference": 0.36, "mean_absolute_difference_as_percent_of_the_mean_size": 58.1, "mean_absolute_difference_in_changes_between_members_as_percent_of_their_mean_size": 66.7}}}, {"quantity": "the reaction energy, in eV", "methods_and_checks": ["Plane-wave PAW DFT on slabs in the DFT code, with no zero-point terms. A learned potential proposed the structures, r²SCAN+rVV10 converged them, and any other method is a single point on those. Where 17 saddles from the same search were set against experiments, mostly for small molecules on silicon and metals, r²SCAN+rVV10's energy from the gas was off by 0.38 eV on average (70% of their mean size), and too low in 16. Against seven measured activation energies of eliminations from silanes, halodisilanes and germanes in the gas, r²SCAN+rVV10 with zero-point terms was off by 0.18 eV on average (8%), and missed our mark on the changes between like reactions (0.28 eV off, or about 100% of their mean size). On those molecules ωB97M-V (7%) and CCSD(T) (5%) met our marks. The highest step of one atom's removal didn't predict the measured activation energies of eight whole etches of Si and SiO₂, and missed our mark. Three of those, all by halogens or their atoms, had a stage for which no path to a stable product was found, and the other five were off by 0.8 eV on average (about 80%). RPBE has no dispersion term, so can put a state that dispersion binds, as it does a large adsorbed molecule, far too high. The methods' agreement is therefore also counted without it. A value “on a cluster” is a hybrid's on the slab, corrected to the named method on a cluster that is cut from it, and so isn't independent of that hybrid's."], "members": [{"member": "1, (*N)₂Si(OH)₂, bond to *N (a back bond)", "note": "Its own record lists a doubt. It's to the lowest product found. The path's own is -1.56 eV in r²SCAN+rVV10. The lowest product also has Si85–N99 parted, which its energy includes.", "r²SCAN+rVV10": -1.68, "CCSD(T) on a cluster": -1.61, "HSE06-D3(BJ)": -1.47, "rev-vdW-DF2": -1.52, "RPBE": -1.48, "ωB97M-V": -1.64}, {"member": "2, (*N)Si(OH)₃, bond to *N (a back bond)", "note": "Its own record lists a doubt.", "r²SCAN+rVV10": -0.08, "CCSD(T) on a cluster": -0.07, "HSE06-D3(BJ)": 0.02, "rev-vdW-DF2": -0.08, "RPBE": -0.88, "ωB97M-V": -0.06}], "agreement": {"margin": 0.03, "all methods but CCSD(T) on a cluster and RPBE": {"on_each_member's_sign": {"agree": 1, "disagree": 0, "too_close_to_tell": 1}, "on_each_pair's_order": {"agree": 1, "disagree": 0}}, "all methods": {"on_each_member's_sign": {"agree": 1, "disagree": 0, "too_close_to_tell": 1}, "on_each_pair's_order": {"agree": 1, "disagree": 0}}, "HSE06-D3(BJ) against r²SCAN+rVV10": {"on_each_member's_sign": {"agree": 1, "disagree": 0, "too_close_to_tell": 1}, "on_each_pair's_order": {"agree": 1, "disagree": 0}, "mean_difference": 0.155, "mean_absolute_difference_as_percent_of_the_mean_size": 17.6, "mean_absolute_difference_in_changes_between_members_as_percent_of_their_mean_size": 6.9}, "rev-vdW-DF2 against r²SCAN+rVV10": {"on_each_member's_sign": {"agree": 2, "disagree": 0}, "on_each_pair's_order": {"agree": 1, "disagree": 0}, "mean_difference": 0.08, "mean_absolute_difference_as_percent_of_the_mean_size": 9.1, "mean_absolute_difference_in_changes_between_members_as_percent_of_their_mean_size": 10.0}, "ωB97M-V against r²SCAN+rVV10": {"on_each_member's_sign": {"agree": 2, "disagree": 0}, "on_each_pair's_order": {"agree": 1, "disagree": 0}, "mean_difference": 0.03, "mean_absolute_difference_as_percent_of_the_mean_size": 3.4, "mean_absolute_difference_in_changes_between_members_as_percent_of_their_mean_size": 1.3}, "CCSD(T) on a cluster against r²SCAN+rVV10": {"on_each_member's_sign": {"agree": 2, "disagree": 0}, "on_each_pair's_order": {"agree": 1, "disagree": 0}, "mean_difference": 0.04, "mean_absolute_difference_as_percent_of_the_mean_size": 4.5, "mean_absolute_difference_in_changes_between_members_as_percent_of_their_mean_size": 3.7}, "RPBE against r²SCAN+rVV10": {"on_each_member's_sign": {"agree": 2, "disagree": 0}, "on_each_pair's_order": {"agree": 1, "disagree": 0}, "mean_difference": -0.3, "mean_absolute_difference_as_percent_of_the_mean_size": 56.8, "mean_absolute_difference_in_changes_between_members_as_percent_of_their_mean_size": 62.5}}}]}